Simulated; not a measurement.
{"formula": "MgV2O4", "space_group": "P1", "property": "a calculation that gave no result", "of": {"calculation": "a slab", "settings": {"faces": 3, "most_electrons": 3000, "hybrid_electrons": 1200, "states": true, "thickness": 12, "hybrid": true}, "face": "(0 1 2)", "cut": "1 of 2"}, "method": {"name": "a slab, for the crystal as relaxed in r²SCAN+U (U = 1 eV on V)", "program": "dft"}, "notes": ["The remaining notes are on the crystal's structure and ground state.", "In our tests on oxides, the gap in r²SCAN with a U missed measured ones by 0.5 eV on average, and was about as often too wide as too narrow.", "r²SCAN+U can choose the wrong magnetic order, or give one to a crystal that really has none.", "With a U, an order of the d orbitals can distort a crystal far more than it really does."], "caution": "Some of these results are doubtful; see the notes after them.", "structure": {"cell": {"a": 5.944, "b": 5.946, "c": 14.63, "alpha": 89.55, "beta": 89.56, "gamma": 60.28}, "sites": [["Mg", "1a", 0, 0, 0], ["Mg", "1a", 0.0012, 0.0063, 0.6271], ["Mg", "1a", 0.0022, 0.9996, 0.25], ["Mg", "1a", 0.3377, 0.3341, 0.3323], ["Mg", "1a", 0.6683, 0.6708, 0.6695], ["Mg", "1a", 0.6695, 0.6677, 0.9153], ["V", "1a", 0.1686, 0.1679, 0.7919], ["V", "1a", 0.1692, 0.6736, 0.7913], ["V", "1a", 0.3336, 0.3329, 0.9579], ["V", "1a", 0.3336, 0.3379, 0.5822], ["V", "1a", 0.3383, 0.8349, 0.4579], ["V", "1a", 0.4968, 0.0023, 0.1238], ["V", "1a", 0.4992, 0.5025, 0.1247], ["V", "1a", 0.6725, 0.6644, 0.2899], ["V", "1a", 0.6733, 0.1699, 0.7909], ["V", "1a", 0.8347, 0.8354, 0.4577], ["V", "1a", 0.8355, 0.3389, 0.4571], ["V", "1a", 0.9993, 0.5006, 0.1246], ["O", "1a", 0.0079, 0.0077, 0.8671], ["O", "1a", 0.0097, 0.996, 0.3847], ["O", "1a", 0.0331, 0.4877, 0.8714], ["O", "1a", 0.1538, 0.1692, 0.5364], ["O", "1a", 0.162, 0.69, 0.5376], ["O", "1a", 0.1744, 0.639, 0.0432], ["O", "1a", 0.1821, 0.1725, 0.0472], ["O", "1a", 0.3098, 0.8512, 0.7149], ["O", "1a", 0.3263, 0.3446, 0.1983], ["O", "1a", 0.3323, 0.3335, 0.7121], ["O", "1a", 0.3588, 0.8193, 0.2023], ["O", "1a", 0.4894, 0.4902, 0.8688], ["O", "1a", 0.4972, 0.0308, 0.8739], ["O", "1a", 0.5146, 0.972, 0.3763], ["O", "1a", 0.525, 0.5074, 0.3769], ["O", "1a", 0.6378, 0.1837, 0.0458], ["O", "1a", 0.6623, 0.6758, 0.5326], ["O", "1a", 0.6735, 0.6579, 0.0507], ["O", "1a", 0.685, 0.1591, 0.5352], ["O", "1a", 0.8108, 0.8316, 0.2052], ["O", "1a", 0.8252, 0.3613, 0.2073], ["O", "1a", 0.8418, 0.3139, 0.7131], ["O", "1a", 0.8479, 0.8474, 0.7165], ["O", "1a", 0.981, 0.5175, 0.3805]], "relaxed_in": "r²SCAN+U (U = 1 eV on V)", "starting_structure": "a calculated one from the Materials Project"}, "ground_state": {"method": "r²SCAN+U", "program": "dft", "energy_above_hull_meV_per_atom": 15, "magnetic_order": "ferrimagnetic", "kind_of_order_is_decided_in_this_method": false}, "notes_on_the_results": {"notes": ["Those differ slightly, which adds to the error of any difference between the runs, and can by itself fail a check.", "The slab of (0 1 2) gave no values. A run needed more time or memory than it was given.", "The remaining notes are on the crystal's structure and ground state.", "The crystal's relaxation began in space group P3m1 with 42 atoms in the primitive cell, and didn't keep that symmetry.", "The crystal lies 15 meV per atom above another structure of this formula, one from the Materials Project in space group I4_1/a.", "The magnetic order is undecided, since the lowest states are too close to rank with confidence."]}, "run_times": {"this_calculation": ["The learned potential PET-OMat, first guess at the structure, which DFT may not use (42 atoms): 12 s on 4 vCPUs (AMD EPYC).", "The learned potential PET-OMat, screening and relaxations of candidate slabs, 8 runs: from 8 s (at most 96 atoms) to 20 min (at most 200 atoms, 14 faces) on 16 vCPUs, summing to 43 min.", "r²SCAN+U single point, with its SCF unconverged, 3 runs (210 atoms, 10 k-points, spin-polarised, cell with vacuum): 2.2 to 5.6 h each on 32 vCPUs (Intel Xeon), summing to 10 h.", "r²SCAN+U single point, out of memory, 2 runs (210 atoms, 10 k-points, spin-polarised, cell with vacuum): 33 to 48 s each on 32 vCPUs (Intel Xeon).", "r²SCAN+U single point (210 atoms, 10 k-points, spin-polarised, cell with vacuum): 4.4 h on 32 vCPUs (Intel Xeon).", "r²SCAN+U single point, 9 runs (spin-polarised): from 72 s (42 atoms, 120 k-points) to 13 min (168 atoms, 10 k-points, cell with vacuum) on 16 vCPUs, summing to 64 min.", "r²SCAN+U single point, 13 runs (spin-polarised): from 8.3 min (42 atoms, 660 k-points) to 3.4 h (252 atoms, 24 k-points, cell with vacuum) on 32 vCPUs, summing to 14 h.", "r²SCAN+U relaxation in a fixed cell, 7 runs (spin-polarised): from 4.2 min (42 atoms, 80 k-points, 6 steps) to 74 min (168 atoms, 4 k-points, cell with vacuum, 15 steps) on 16 vCPUs (Intel Xeon), summing to 3.8 h.", "r²SCAN+U relaxation in a fixed cell, 3 runs (spin-polarised, cell with vacuum): from 24 min (210 atoms, 8 k-points, 18 steps) to 29 min (168 atoms, 14 k-points, 10 steps) on 32 vCPUs (AMD EPYC), summing to 80 min.", "r²SCAN+U single point with band energies (210 atoms, 10 k-points, bands at 22 k-points, spin-polarised, cell with vacuum): 13 min on 32 vCPUs (AMD EPYC).", "r²SCAN+U single point with band energies, 2 runs (42 atoms, bands at 1 k-point, spin-polarised): 71 s (24 k-points) and 1.8 min (50 k-points) on 16 vCPUs (Intel Xeon).", "HSE06 single point with band energies (42 atoms, 24 k-points, bands at 1 k-point, spin-polarised): 9.1 min on 32 vCPUs (Intel Xeon).", "Together these used 1078 vCPU-hours."]}}